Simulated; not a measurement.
{"material": "amorphous HfSiO₄", "defect": "Te in place of Hf", "method": "These results are calculated by density functional theory, in the hybrid HSE06 unless a key names another functional. The film is modelled by 6 periodic cells, with no surface, which were chosen from 8 for a low energy, a wide gap and few dangling bonds. First the learned potential PET-MAD-S 1.6 quenched them from the melt at about 70 K/ps, with springs to keep hot anions from pairing. r²SCAN then aged each by keeping whichever of over 100 local disturbances lowered it, and r²SCAN+rVV10 relaxed it to zero stress. Plain r²SCAN then relaxed its atoms once more. Each site is a random Hf atom of a cell. The film only relaxes about the defect, and isn't melted or annealed with it, so an impurity that was there during growth may be bonded otherwise. Our plane-wave PAW DFT code relaxed each charge at fixed volume and spin, first in r²SCAN (500 eV) from distorted starts and from the neighbouring charges' structures, and then in HSE06 (450 eV) from the best of those, at Γ. Spin–orbit coupling and zero-point motion are left out. Charged cells have Kumagai and Oba's correction, and vertical levels that of Gake et al., both in our own code, with the film's dielectric constants from perturbation theory in r²SCAN, at Γ in one to three of its cells.", "known_error": "In our tests, mostly on vacancies, H and main-group guests in oxides and nitrides, a site's thermodynamic level in HSE06 moved by 0.05 eV in VASP at the same structures (root mean square), by 0.2 in a cell four times as large, and by 0.2 with 60% more starts, which moved a mean of six sites by 0.1. Most hardly moved, and a few by 1 eV or more. Those starts moved HSE06's vertical levels by 0.4 eV, and formation energies in both HSE06 and r²SCAN by 0.2, apart from two sites in Si₃N₄. Where we compared them, HSE06's gaps of such cells lay from about 1.5 eV under measured ones (SiO₂ and AlN) to about 1 over (Nb₂O₅), so whether a level near an edge is in a real film's gap isn't settled.", "check_against_measurements": "In HSE06, eleven vertical levels in amorphous oxides were 0.9 eV from measured absorption, photoemission and detrapping energies (root mean square), which misses our bar of 0.6, though an absorption also has the attraction that these leave out. The error in a change was 1.2 eV, against 2.1 for predicting none. HSE06's thermodynamic levels in two silicate glasses failed against redox potentials in melts: under 80% of pairs were in order, and changes were worse than predicting none. A melt compensates each charge and these cells don't, and the errors follow the defect's charge, by about 1 eV for each unit.", "definitions": "A level is the Fermi level at which two relaxed charges are equal in energy, whatever barrier lies between them. A vertical level keeps the atoms of its first charge, and has no attraction between electron and hole. Each method's edges are its own highest filled and lowest empty levels of the same cell with nothing added. They can be tail states, and they and the film's own traps can lie on the miscoordinated atoms that a fast quench leaves. U is the level at which a charge gains an electron less that at which it loses one. It is given only at sites where every carrier is on or beside the defect, and the spin on the Te changes in both steps with no bond between anions made or broken, so its mean needn't be the difference of the mean levels. A carrier counts as spread if under about half of it lies in a sphere of 15 atoms' volume. So small a cell can't hold a shallow, hydrogen-like state. A state with no unpaired electron is spin-restricted. Each method has its own state of each charge, which is the lowest that it found, except that one with a spread carrier has to be 0.7 eV lower to count, and one with a carrier trapped elsewhere 0.5 eV. Charges that weren't tried can be lower, as the film itself can trap further carriers. A bond is any contact within 0.45 Å of the covalent radii's sum that no third atom bridges at over 80°. Formation energies have the Fermi level at the method's own valence edge, and exchange atoms with trigonal Te and hcp Hf. They leave out what the glass itself gained, where undoing the defect shows a gain. If the Te held all the change, its formal valence would be the charge plus 4.", "charges_tried": ["+2", "+1", "0", "−1"], "sites": 6, "levels": [{"charges": "+2/+1", "above_valence_edge_in_hse06_ev": {"mean": 1.39, "standard_deviation": 0.54, "sites": 6}, "below_conduction_edge_in_hse06_ev": {"mean": 4.55, "standard_deviation": 0.54, "sites": 6}, "above_valence_edge_by_site_in_hse06_ev": [1.42, 1.31, 1.23, 2.43, 0.9, 1.03], "above_valence_edge_where_all_carriers_are_on_or_beside_the_defect_in_hse06_ev": {"mean": 1.48, "standard_deviation": 0.55, "sites": 5}, "above_valence_edge_in_r2scan_ev": {"mean": 0.47, "standard_deviation": 0.53, "sites": 6}, "notes_on_hse06": ["At 1 of the 6 sites a carrier lies mainly on the film's atoms beyond the defect's first neighbours at charge +1, in a trap that the film has anyway or that the defect made."]}, {"charges": "+1/0", "above_valence_edge_in_hse06_ev": {"mean": 0.86, "standard_deviation": 0.31, "sites": 6}, "below_conduction_edge_in_hse06_ev": {"mean": 5.08, "standard_deviation": 0.35, "sites": 6}, "above_valence_edge_by_site_in_hse06_ev": [0.71, 0.63, 0.58, 1.33, 0.74, 1.15], "above_valence_edge_where_all_carriers_are_on_or_beside_the_defect_in_hse06_ev": {"mean": 0.88, "standard_deviation": 0.34, "sites": 5}, "above_valence_edge_in_r2scan_ev": {"mean": 0.16, "standard_deviation": 0.29, "sites": 6}, "notes_on_hse06": ["At 1 of the 6 sites a carrier lies mainly on the film's atoms beyond the defect's first neighbours at charge +1, in a trap that the film has anyway or that the defect made."]}, {"charges": "0/−1", "above_valence_edge_in_hse06_ev": {"mean": 4.26, "standard_deviation": 0.29, "sites": 6}, "below_conduction_edge_in_hse06_ev": {"mean": 1.68, "standard_deviation": 0.33, "sites": 6}, "above_valence_edge_by_site_in_hse06_ev": [4.37, 3.76, 4.46, 4.29, 4.12, 4.58], "above_valence_edge_in_r2scan_ev": {"mean": 3.35, "standard_deviation": 0.31, "sites": 6}}, {"charges": "+2/0", "above_valence_edge_in_hse06_ev": {"mean": 1.12, "standard_deviation": 0.38, "sites": 6}, "below_conduction_edge_in_hse06_ev": {"mean": 4.82, "standard_deviation": 0.4, "sites": 6}, "above_valence_edge_by_site_in_hse06_ev": [1.07, 0.97, 0.9, 1.88, 0.82, 1.09], "above_valence_edge_in_r2scan_ev": {"mean": 0.32, "standard_deviation": 0.38, "sites": 6}}], "vertical_levels": [{"from_charge": "+2", "to_charge": "+1", "above_valence_edge_in_hse06_ev": {"mean": 3.75, "standard_deviation": 0.53, "sites": 6}, "below_conduction_edge_in_hse06_ev": {"mean": 2.19, "standard_deviation": 0.54, "sites": 6}, "above_valence_edge_by_site_in_hse06_ev": [4.13, 3.36, 3.59, 4.52, 3.86, 3.06]}, {"from_charge": "+1", "to_charge": "+2", "above_valence_edge_in_hse06_ev": {"mean": -0.43, "standard_deviation": 0.32, "sites": 5}, "below_conduction_edge_in_hse06_ev": {"mean": 6.37, "standard_deviation": 0.35, "sites": 5}, "above_valence_edge_by_site_in_hse06_ev": [-0.34, -0.47, -0.76, 0.07, null, -0.63], "notes_on_hse06": ["At 4 of the 6 sites it lies within the valence band.", "At 1 of the 6 sites there is no value, as a carrier lay away from the defect, the orbital nearest the gap wasn't the defect's, the changed state wasn't found on it, or a calculation failed. The mean leaves such sites out."]}, {"from_charge": "+1", "to_charge": "0", "above_valence_edge_in_hse06_ev": {"mean": 2.44, "standard_deviation": 0.34, "sites": 5}, "below_conduction_edge_in_hse06_ev": {"mean": 3.5, "standard_deviation": 0.4, "sites": 5}, "above_valence_edge_by_site_in_hse06_ev": [2.43, 2.07, 2.15, 2.84, null, 2.72], "notes_on_hse06": ["At 1 of the 6 sites there is no value, as a carrier lay away from the defect, the orbital nearest the gap wasn't the defect's, the changed state wasn't found on it, or a calculation failed. The mean leaves such sites out."]}, {"from_charge": "0", "to_charge": "+1", "above_valence_edge_in_hse06_ev": {"mean": -0.17, "standard_deviation": 0.19, "sites": 4}, "below_conduction_edge_in_hse06_ev": {"mean": 6.09, "standard_deviation": 0.21, "sites": 4}, "above_valence_edge_by_site_in_hse06_ev": [-0.3, -0.31, null, 0.11, null, -0.18], "notes_on_hse06": ["At 3 of the 6 sites it lies within the valence band.", "At 2 of the 6 sites there is no value, as a carrier lay away from the defect, the orbital nearest the gap wasn't the defect's, the changed state wasn't found on it, or a calculation failed. The mean leaves such sites out."]}, {"from_charge": "0", "to_charge": "−1", "above_valence_edge_in_hse06_ev": {"mean": 6.0, "sites": 1}, "below_conduction_edge_in_hse06_ev": {"mean": -0.07, "sites": 1}, "above_valence_edge_by_site_in_hse06_ev": [null, null, null, 6.0, null, null], "notes_on_hse06": ["At 5 of the 6 sites there is no value, as a carrier lay away from the defect, the orbital nearest the gap wasn't the defect's, the changed state wasn't found on it, or a calculation failed. The mean leaves such sites out.", "At 1 of the 6 sites it lies within the conduction band."]}, {"from_charge": "−1", "to_charge": "0", "above_valence_edge_in_hse06_ev": {"mean": 1.74, "standard_deviation": 0.77, "sites": 6}, "below_conduction_edge_in_hse06_ev": {"mean": 4.2, "standard_deviation": 0.76, "sites": 6}, "above_valence_edge_by_site_in_hse06_ev": [1.84, 0.81, 2.36, 2.51, 2.16, 0.78]}], "u_by_charge_in_hse06_ev": {"+1": {"mean": -0.6, "standard_deviation": 0.44, "sites": 5}, "0": {"mean": 3.41, "standard_deviation": 0.38, "sites": 5}}, "states_in_hse06": [{"charge": "+2", "sites_where_it_is_the_lowest_of_the_charges_tried_somewhere_in_the_gap": 6, "sites_by_unpaired_electrons": {"0": 6}, "bonds_of_the_added_Te": {"O": {"mean_number": 5.7, "mean_length_angstrom": 1.92}}, "formation_energy_in_r2scan_ev": {"mean": 7.34, "standard_deviation": 0.62, "sites": 6}}, {"charge": "+1", "sites_by_where_its_carriers_lie": {"on or beside the defect": 5, "some trapped elsewhere in the film": 1}, "sites_where_it_is_the_lowest_of_the_charges_tried_somewhere_in_the_gap": 1, "sites_by_unpaired_electrons": {"1": 6}, "sites_by_element_with_most_spin": {"Te": 4, "O": 2}, "the_guests_spin_and_bonds_are_of": "the 5 of these sites with no carrier elsewhere", "spin_on_the_added_Te_where_the_state_has_unpaired_electrons": {"mean": 0.29, "standard_deviation": 0.04, "sites": 5}, "bonds_of_the_added_Te": {"O": {"mean_number": 5.2, "mean_length_angstrom": 2.02}}, "formation_energy_in_r2scan_ev": {"mean": 7.81, "standard_deviation": 0.52, "sites": 6}}, {"charge": "0", "sites_by_where_its_carriers_lie": {"on or beside the defect": 6}, "sites_where_it_is_the_lowest_of_the_charges_tried_somewhere_in_the_gap": 6, "sites_by_unpaired_electrons": {"0": 6}, "bonds_of_the_added_Te": {"O": {"mean_number": 4.5, "mean_length_angstrom": 2.04}}, "formation_energy_in_r2scan_ev": {"mean": 7.98, "standard_deviation": 0.61, "sites": 6}}, {"charge": "−1", "sites_by_where_its_carriers_lie": {"on or beside the defect": 6}, "sites_where_it_is_the_lowest_of_the_charges_tried_somewhere_in_the_gap": 6, "sites_by_unpaired_electrons": {"1": 6}, "sites_by_element_with_most_spin": {"Te": 6}, "spin_on_the_added_Te_where_the_state_has_unpaired_electrons": {"mean": 0.59, "standard_deviation": 0.06, "sites": 6}, "bonds_of_the_added_Te": {"O": {"mean_number": 3.5, "mean_length_angstrom": 2.12}}, "formation_energy_in_r2scan_ev": {"mean": 11.33, "standard_deviation": 0.65, "sites": 6}}], "film": {"cells": 6, "atoms_in_a_cell": {"Hf": 18, "O": 72, "Si": 18}, "atoms_of_all_its_cells_by_number_of_bonds_in_r2scan": {"Hf": {"5": 20, "6": 59, "7": 25, "8": 4}, "O": {"2": 219, "3": 196, "4": 17}, "Si": {"4": 107, "5": 1}}, "density_in_r2scan_rvv10_g_per_cm3": 5.42, "static_dielectric_constant_in_r2scan": 9.19, "electronic_dielectric_constant_in_r2scan": 3.09, "gap_in_hse06_ev": 5.94, "gap_in_r2scan_ev": 4.77, "cells_found_to_trap_one_hole_stably_with_nothing_added_in_hse06": "6 of 6", "level_of_that_hole_above_valence_edge_in_hse06_ev": {"mean": 0.82, "standard_deviation": 0.19, "sites": 6}, "cells_found_to_trap_one_electron_stably_with_nothing_added_in_hse06": "6 of 6", "level_of_that_electron_above_valence_edge_in_hse06_ev": {"mean": 5.36, "standard_deviation": 0.13, "sites": 6}}, "run_times": ["a batch of r²SCAN relaxations in our DFT code, 128 runs (108 atoms): 13 to 1,145 s each on 16 vCPUs (AMD EPYC).", "a batch of HSE06 relaxations in our DFT code, 37 runs (108 atoms): 52 to 769 s each on 16 vCPUs (AMD EPYC, Intel Xeon).", "a batch of HSE06 single points in our DFT code, 6 runs (108 atoms): 167 to 2,776 s each on 16 vCPUs (AMD EPYC)."]}